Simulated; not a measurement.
{"material": "amorphous Al₇₃Ca₁₆B₁₁ oxynitride with 7% N", "family": "silicate glasses and oxynitrides", "design": {"base": "Al", "second": "Ca", "second_percent": 16, "third": "B", "third_percent": 11, "fourth": null, "fourth_percent": 0, "nitrogen": 7}, "nominal_atomic_percent": {"Al": 30.78, "B": 4.64, "Ca": 6.75, "N": 4.05, "O": 53.79}, "method": "One cell of this glass, which learned potentials quenched from the melt and DFT then relaxed. One cell's values scatter about the glass's. Springs kept the hot anions from pairing. So fast a quench leaves more disorder than a real glass has, and the composition may really crystallise or unmix. VASP then calculated the cells in r²SCAN+rVV10 at one k-point, without spin. A cell counts as relaxed if no force is over 0.15 eV/Å. A learned potential proposes how the ions follow a strain or a field, and directions in which it slides are pinned. That can leave one cell's modulus a fifth too high. The moduli are Voigt's averages, an upper bound. Neighbours are counted within 1.32 times the cation's usual distance to its three nearest anions, and their means are over the cations. The mean bond length averages each kind of bond's median. The formation energy is from the elements' crystals and molecules, whose runs had their own cutoff and k-meshes, with no correction. The electrons' responses are plain r²SCAN's. The spectrum is of independent electrons on a finer mesh, with the empty bands raised by HSE06's shift. Tauc's line is fitted where α is 30,000 to 200,000 per cm, and no gap is given where it ends well below the cells' lowest transitions. The index is at 633 nm, from ε∞ in a finite field, with that spectrum's dispersion.", "check_against_measurements": {"summary": "Against measurements on dense films and bulk glasses of oxides and oxynitrides, this method's mean error, and its root-mean-square error in a change, were: density 1% low and 5% (45 cases); Young's modulus 18% low and 21% (29 cases); index 1% high and 3% (34 cases); dielectric constant κ 3% low and 37% (76 cases); Tauc gap 13% low and 23% (31 cases, and 1 with no value). Over amorphous materials of all sorts, they were 1% high and 2% for 50 bond lengths, and 1% high and 13% for 53 coordination numbers. No formation energy or thermal conductivity was compared.", "properties": {"density": {"bar": "met", "least_change_taken_as_resolved": "12%"}, "Young's modulus": {"bar": "missed, with an error in a change of 21% (23% among films), against a bar of 11% and 64% for predicting no change", "least_change_taken_as_resolved": "26%"}, "refractive index": {"bar": "missed, with an error in a change of 4.1% among films, against a bar of 3.5% and 19% for predicting no change", "least_change_taken_as_resolved": "7%"}, "dielectric constant κ": {"bar": "missed, with an error in a change of 37% (45% among films), against a bar of 15% and 90% for predicting no change", "least_change_taken_as_resolved": "57%"}, "Tauc gap": {"bar": "missed, with an error in a change of 23%, against a bar of 9% and 39% for predicting no change", "least_change_taken_as_resolved": "26%"}, "mean bond length": {"bar": "missed, with an error in a change of 2.7% among films, against a bar of 2% and 22% for predicting no change", "least_change_taken_as_resolved": "4%"}, "mean coordination number": {"bar": "missed, with an error in a change of 13% (15% among films), against a bar of 10% and 69% for predicting no change", "least_change_taken_as_resolved": "17%"}}}, "atoms_in_the_cell": {"Al": 32, "B": 4, "Ca": 7, "N": 4, "O": 55}, "density_g_per_cm3": 2.856, "youngs_modulus_gpa": 117.978, "mean_coordination": 4.442, "mean_bond_length_angstrom": 1.892, "formation_energy_ev_per_atom": -3.042, "static_dielectric_constant": 7.577, "refractive_index": 1.673, "tauc_gap_ev": 5.295, "bulk_modulus_gpa": 93.073, "shear_modulus_gpa": 45.773, "electronic_dielectric_constant": 2.749, "hse06_gap_between_levels_at_gamma_ev": 3.969, "failures": [], "structure_from_the_learned_potential": {"cubic_cell_side_angstrom": 10.749, "positions_angstrom": {"Al": [[4.457, 4.346, 1.746], [5.359, 1.243, 1.103], [6.771, 10.168, 7.839], [9.149, 3.069, 4.947], [4.447, 5.627, 9.618], [7.623, 4.408, 2.515], [3.609, 2.865, 10.497], [10.389, 4.914, 1.177], [9.429, 9.384, 1.709], [3.97, 0.105, 9.366], [7.672, 8.271, 10.297], [6.84, 7.019, 8.039], [4.081, 1.749, 5.475], [1.976, 8.906, 2.868], [0.997, 1.051, 9.5], [1.202, 3.019, 3.716], [4.494, 8.842, 0.664], [0.292, 7.619, 5.079], [8.359, 6.193, 5.07], [0.883, 1.93, 1.239], [0.926, 8.837, 7.661], [7.665, 1.291, 2.767], [4.835, 10.21, 3.545], [6.333, 8.447, 5.503], [2.678, 5.972, 4.186], [4.017, 9.626, 6.713], [3.025, 6.546, 1.117], [6.778, 0.969, 5.522], [1.18, 6.11, 9.451], [10.038, 3.75, 8.929], [3.745, 6.997, 7.202], [7.508, 4.818, 10.263]], "B": [[2.497, 0.877, 3.428], [10.317, 5.223, 6.471], [9.464, 7.077, 2.896], [3.057, 2.177, 7.935]], "Ca": [[10.529, 0.997, 6.735], [6.366, 7.151, 2.329], [6.274, 2.725, 8.341], [0.975, 8.913, 10.614], [2.137, 4.504, 6.69], [9.038, 9.816, 4.786], [8.61, 0.933, 10.31]], "N": [[7.116, 9.987, 6.067], [2.917, 10.322, 3.45], [9.41, 7.545, 4.281], [9.193, 4.732, 5.748]], "O": [[7.424, 0.841, 8.526], [3.584, 3.174, 8.668], [4.388, 6.966, 0.07], [6.259, 0.818, 3.777], [3.076, 2.021, 4.041], [0.003, 0.79, 0.267], [4.293, 2.622, 1.522], [0.432, 3.492, 1.972], [6.097, 4.783, 1.765], [4.362, 0.012, 5.451], [2.789, 5.925, 8.562], [8.569, 4.642, 1.003], [2.043, 2.082, 10.679], [6.278, 8.57, 0.533], [7.065, 1.606, 1.161], [8.336, 3.625, 9.225], [5.839, 4.441, 9.792], [0.594, 10.302, 8.594], [8.648, 7.775, 1.989], [1.746, 7.534, 4.041], [3.207, 8.183, 1.825], [0.042, 4.64, 7.641], [10.705, 2.164, 8.624], [0.419, 6.265, 6.15], [5.196, 6.42, 8.17], [2.844, 2.317, 6.603], [4.891, 8.174, 6.406], [3.513, 4.627, 0.206], [8.23, 2.942, 3.347], [0.4, 9.142, 2.075], [1.466, 6.631, 0.379], [5.648, 2.225, 6.124], [1.322, 1.363, 2.813], [9.004, 9.365, 10.736], [0.059, 2.445, 4.932], [7.453, 5.679, 3.69], [3.428, 6.036, 5.767], [8.813, 10.714, 2.697], [4.934, 10.412, 1.71], [4.802, 1.432, 10.157], [2.67, 8.617, 7.294], [2.667, 0.966, 8.491], [3.318, 9.604, 10.308], [0.076, 4.772, 10.166], [1.803, 4.489, 4.367], [10.264, 6.063, 2.484], [7.296, 7.042, 6.271], [7.694, 6.505, 9.62], [4.957, 10.337, 8.047], [0.5, 7.576, 8.787], [5.75, 8.679, 3.858], [3.545, 5.627, 2.622], [8.462, 1.57, 5.627], [0.157, 9.143, 6.07], [7.183, 8.664, 8.614]]}}, "structure_relaxed_by_dft": {"cubic_cell_side_angstrom": 10.727, "positions_angstrom": {"Al": [[4.599, 4.413, 1.666], [5.367, 1.235, 1.033], [6.809, 10.162, 7.845], [8.962, 3.047, 4.82], [4.36, 5.677, 9.589], [7.74, 4.49, 2.407], [3.709, 2.963, 10.39], [10.492, 5.088, 1.03], [9.334, 9.298, 1.813], [3.953, 0.133, 9.316], [7.575, 8.262, 10.339], [6.79, 7.026, 8.07], [4.182, 1.731, 5.451], [1.889, 8.86, 2.988], [1.053, 1.044, 9.531], [0.981, 3.248, 3.526], [4.368, 8.87, 0.686], [0.256, 7.38, 5.192], [8.195, 6.149, 5.077], [1.029, 1.959, 1.216], [0.945, 8.876, 7.72], [7.637, 1.238, 2.725], [4.769, 10.254, 3.563], [6.308, 8.446, 5.486], [2.79, 5.957, 4.181], [4.022, 9.614, 6.726], [2.967, 6.493, 1.16], [6.799, 0.906, 5.493], [1.206, 6.174, 9.507], [9.89, 3.735, 8.898], [3.728, 7.023, 7.202], [7.315, 4.819, 10.361]], "B": [[2.66, 0.963, 3.416], [10.158, 4.883, 6.376], [9.394, 6.994, 2.976], [3.033, 2.184, 7.829]], "Ca": [[10.48, 1.483, 6.801], [6.271, 7.181, 2.354], [6.327, 2.723, 8.3], [0.932, 9.036, 0.007], [2.127, 4.48, 6.677], [9.161, 9.782, 4.911], [8.759, 0.863, 10.272]], "N": [[7.155, 9.935, 6.078], [2.808, 10.315, 3.494], [9.353, 7.433, 4.363], [8.95, 4.642, 5.704]], "O": [[7.499, 0.844, 8.523], [3.497, 3.222, 8.547], [4.219, 7.038, 0.032], [6.27, 0.785, 3.766], [3.594, 1.905, 3.855], [0.261, 0.614, 0.399], [4.454, 2.714, 1.403], [0.427, 3.555, 1.789], [6.273, 4.871, 1.445], [4.4, 10.71, 5.458], [2.733, 5.935, 8.569], [8.677, 4.665, 0.902], [2.125, 2.163, 10.598], [6.162, 8.581, 0.574], [7.094, 1.47, 1.087], [8.18, 3.774, 9.155], [5.637, 4.376, 9.735], [0.55, 10.361, 8.561], [8.558, 7.699, 2.073], [1.714, 7.416, 4.11], [3.04, 8.175, 1.814], [10.644, 3.915, 7.29], [10.466, 2.091, 9.0], [0.302, 5.969, 6.27], [5.137, 6.473, 8.191], [2.836, 2.287, 6.476], [4.86, 8.159, 6.369], [3.457, 4.707, 0.259], [8.131, 2.939, 3.223], [0.303, 9.026, 2.219], [1.301, 6.381, 0.583], [5.718, 2.17, 6.156], [1.552, 1.651, 2.842], [8.948, 9.309, 0.081], [10.657, 2.599, 4.736], [7.314, 5.638, 3.658], [3.422, 6.012, 5.801], [8.795, 10.656, 2.783], [4.813, 10.446, 1.71], [4.81, 1.459, 10.058], [2.687, 8.623, 7.354], [2.651, 0.978, 8.407], [3.23, 9.679, 10.296], [0.028, 4.882, 9.897], [1.908, 4.474, 4.263], [10.155, 5.948, 2.557], [7.209, 7.012, 6.298], [7.52, 6.505, 9.699], [4.984, 10.305, 8.051], [0.572, 7.667, 8.928], [5.679, 8.693, 3.854], [3.765, 5.697, 2.647], [8.466, 1.531, 5.572], [0.185, 8.891, 6.138], [7.17, 8.66, 8.643]]}}, "run_times": ["melt and quench on the learned potential PET-MAD-S 1.6 (with VASP's single points, to correct its pressure), 6 runs (97 to 102 atoms): 5,254 to 6,479 s each on 4 vCPUs (AMD EPYC).", "r²SCAN+rVV10 relaxation in VASP, 6 runs (97 to 102 atoms): 223 to 808 s each on 16 vCPUs (AMD EPYC, Intel Xeon).", "r²SCAN response to a field in VASP, 4 runs (100 to 102 atoms): 791 to 1,341 s each on 16 vCPUs (AMD EPYC, Intel Xeon).", "r²SCAN+rVV10 force constants in VASP, 4 runs (100 to 102 atoms): 423 to 632 s each on 16 vCPUs (AMD EPYC, Intel Xeon).", "r²SCAN+rVV10 elastic constants in VASP, 6 runs (97 to 102 atoms): 592 to 1,063 s each on 16 vCPUs (AMD EPYC, Intel Xeon).", "HSE06 levels in VASP, 4 runs (100 to 102 atoms): 82 to 234 s each on 16 vCPUs (AMD EPYC, Intel Xeon).", "r²SCAN optical spectrum in VASP, 4 runs (100 to 102 atoms): 334 to 978 s each on 16 vCPUs (AMD EPYC)."]}